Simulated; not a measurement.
{"formula": "Cu2Au3Al2", "space_group": "C2/m", "property": "Bader charges", "method": {"name": "r²SCAN, with Bader's analysis of the density", "program": "our DFT code", "known_error": "In our tests on over 100 crystals, our DFT code's and VASP's mean charges of an element differed by 0.01 e in the median, and by about 0.3 e at most, in perchlorates, where our DFT code's match a calculation with all the electrons."}, "notes": ["Sites are numbered by element in the order of the structure's list, and are given only where an element's atoms differ by 0.05 e or more.", "A Bader charge is not an oxidation state: in a salt it's usually smaller, and in an alloy it also counts how the atoms share the space.", "Our own script averages the atoms' charges, and gives any maximum of the density on a bond between two like atoms of a non-metal or metalloid to those atoms.", "Electrons between the atoms, as in an electride, count as an atom's unless the density has a maximum there.", "The values leave out spin–orbit coupling."], "caution": "The crystal's structure or ground state is in some doubt; see the notes after the results.", "structure": {"cell": {"a": 11.289, "b": 2.961, "c": 6.608, "beta": 105.72}, "sites": [["Cu", "4i", 0.119, 0, 0.4241], ["Au", "2a", 0, 0, 0], ["Au", "4i", 0.2694, 0, 0.8106], ["Al", "4i", 0.4279, 0, 0.2858]], "relaxed_in": "r²SCAN", "starting_structure": "a calculated one from the Alexandria database"}, "values": {"mean_charges_e": {"Cu": -0.35, "Au": -0.91, "Al": 1.72}, "charges_of_unlike_sites_e": {"Au1": -1.11, "Au2": -0.81}, "mean_basin_volumes_Å3": {"Cu": 14.4, "Au": 21.1, "Al": 7.2}}, "ground_state": {"method": "r²SCAN", "program": "our DFT code", "energy_above_hull_meV_per_atom": 81, "magnetic_order": "none"}, "notes_on_the_results": {"notes": ["The remaining notes are on the crystal's structure and ground state.", "Started from a learned potential's guess instead, DFT relaxes the crystal into another form, with space group C2/m and 14.90 Å³ per atom, which is 41 meV per atom lower, and which the energy above the hull doesn't count."]}, "run_times": {"this_property": ["Our DFT code, r²SCAN single point with Bader charges (7 atoms, 960 k-points): 9 s on 16 vCPUs (AMD EPYC)."]}}